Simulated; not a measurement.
{"material": "GaN with Li on 4.17% of the cation sites and Nb on 4.17% of the cation sites, stress-free", "series": ["GaN with 2 Li on cation sites and 2 X on cation sites, in a cell of 48 formula units, stress-free: the element X changes", "GaN with n Li on cation sites and n Nb on cation sites, in a cell of 48 formula units, stress-free: the number n changes"], "method": "Plane-wave PAW DFT in our DFT code, with static nuclei, in a neutral periodic cell of 48 formula units, Ga44Li2Nb2N48. Structures were searched with the learned potential PET-MAD, which also proposed the steps, and relaxed on r²SCAN+rVV10's forces at the k-point (¼, ¼, ¼). Values in r²SCAN, PBEsol and LDA are each relaxed again in that functional, on its own lattice, and HSE06's are single points on the r²SCAN+rVV10 structures. Energies, gaps and charges are taken on four k-points that include Γ, after a search for lower electronic states, which also tries spin in the main method, and in the others if the gap is narrow. A gap is between the last filled and the first empty level there, a defect's included. The smooth cutoff is centred at 570 eV, or 510 eV in HSE06. The cell's size and c/a are free, and it keeps its hexagonal or cubic shape. The cations are in one fixed quasi-random arrangement. Coordinations are Hoppe's effective ones, with their weighted bond lengths. The layered structure is the wurtzite's own cell, relaxed with each column's mean buckling held at zero, so it needn't be a minimum. Rock salt and zinc blende have a quasi-random arrangement of their own. Two cells' levels are lined up by the mean electrostatic potential at their N atoms. There is no vibrational, surface or interface energy.", "known_errors": ["The checks against measurements give mean differences, for r²SCAN+rVV10 unless another method is named. Our marks were set beforehand. A value's is in brackets, and changes between compositions or stresses have to be within 50% of their size, with 80% going the right way.", "The lattice constant a, against AlScN and GaScN films: 0.8% off on 13 values (mark 1%); the changes are 31% off; 9 of 9 go the right way. This met our marks.", "The ratio c/a, against AlScN, AlBN, GaScN and ZnMgO films: 0.9% off on 20 values (mark 1.5%); the changes are 33% off; 12 of 12 go the right way. This met our marks.", "The HSE06 gap, against AlScN, AlBN, AlYN and ZnMgO films: 12% off on 13 values (mark 10%); the changes are 39% off; 7 of 8 go the right way. This missed our marks.", "The dopant's share past which rock salt is lower than wurtzite, against where it first appears in films: 33% off on 4 values (mark 25%). This missed our marks. It's 49% against 35 to 40% in AlScN, 37% against 58% in ZnMgO, and 19% against 30% in AlCrN.", "Other dopants weren't checked, nor the effects of vacancies or strain.", "VASP's r²SCAN+rVV10 differs by 1% on 7 energies (of 339 meV per formula unit on average).", "In undoped crystals, on 33 energies (of 350 meV per formula unit on average), the differences from the RPA are 3% for r²SCAN+rVV10, 5% for r²SCAN, 9% for PBEsol, 6% for LDA and 4% for HSE06.", "A doped cell's stress-free phases are searched twice, the second time harder. So a lower form may remain.", "Another quasi-random arrangement of the dopants changed 36 energies between phases by 5% on average, and 27 meV per formula unit at most."], "energy_over_the_wurtzite_phase_meV_per_formula_unit": {"layered hexagonal (held flat)": {"r²SCAN+rVV10": 382.7, "r²SCAN": 388.9, "PBEsol": 362.5, "LDA": 375.1, "HSE06": 383.9, "methods_agree_on_the_sign": "yes"}, "rock salt": {"r²SCAN+rVV10": 740.3, "r²SCAN": 794.6, "PBEsol": 706.7, "LDA": 718.9, "HSE06": 801.8, "methods_agree_on_the_sign": "yes"}, "zinc blende": {"r²SCAN+rVV10": 45.6, "r²SCAN": 45.8, "PBEsol": 41.6, "LDA": 41.9, "HSE06": 51.6, "methods_agree_on_the_sign": "yes"}}, "lowest_of_these": {"r²SCAN+rVV10": "wurtzite", "r²SCAN": "wurtzite", "PBEsol": "wurtzite", "LDA": "wurtzite", "HSE06": "wurtzite"}, "changes": {"from": "GaN, stress-free", "the layered hexagonal (held flat) phase's energy over the wurtzite phase's, in meV per formula unit": {"r²SCAN+rVV10": -107.5, "r²SCAN": -106.5, "PBEsol": -105.6, "LDA": -111.9, "HSE06": -105.8, "methods_agree_on_the_sign": "yes"}, "the rock salt phase's energy over the wurtzite phase's, in meV per formula unit": {"r²SCAN+rVV10": -151.0, "r²SCAN": -152.5, "PBEsol": -153.8, "LDA": -161.7, "HSE06": -153.3, "methods_agree_on_the_sign": "yes"}, "the zinc blende phase's energy over the wurtzite phase's, in meV per formula unit": {"r²SCAN+rVV10": 31.9, "r²SCAN": 31.8, "PBEsol": 30.0, "LDA": 31.1, "HSE06": 32.7, "methods_agree_on_the_sign": "yes"}, "the wurtzite phase's gap, in eV": {"r²SCAN+rVV10": -0.21, "r²SCAN": -0.2, "PBEsol": -0.19, "LDA": -0.27, "HSE06": -0.22, "methods_agree_on_the_sign": "yes"}, "the wurtzite phase's last filled and first empty levels, in eV": {"HSE06": [0.26, 0.04]}}, "phases": {"wurtzite": {"search": "PET-MAD relaxed 51 starts, of which 51 kept this phase, and r²SCAN+rVV10 refined 2.", "r²SCAN+rVV10": {"a_A": 3.193, "c_A": 5.178, "c_over_a": 1.622, "mean_u": 0.3777, "least_and_most_buckling_of_a_column_A": [0.58, 0.66], "volume_per_cation_site_A3": 22.86, "by_element": {"Ga": {"coordination": 3.9, "bond_A": 1.943, "bader_charge_e": 1.66}, "Li": {"coordination": 3.9, "bond_A": 2.036, "bader_charge_e": 0.88}, "Nb": {"coordination": 4.0, "bond_A": 1.948, "bader_charge_e": 2.38}, "N": {"coordination": 4.0, "bond_A": 1.948, "bader_charge_e": -1.66}}}, "r²SCAN": {"a_A": 3.2, "c_A": 5.189}, "PBEsol": {"a_A": 3.198, "c_A": 5.188}, "LDA": {"a_A": 3.168, "c_A": 5.142}, "gap_eV": {"r²SCAN+rVV10": 2.16, "r²SCAN": 2.16, "PBEsol": 1.7, "LDA": 1.86, "HSE06": 3.04}}, "layered hexagonal (held flat)": {"r²SCAN+rVV10": {"a_A": 3.311, "c_A": 4.706, "c_over_a": 1.421, "mean_u": 0.5, "least_and_most_buckling_of_a_column_A": [0.0, 0.0], "volume_per_cation_site_A3": 22.34, "by_element": {"Ga": {"coordination": 3.6, "bond_A": 1.94, "bader_charge_e": 1.7}, "Li": {"coordination": 3.6, "bond_A": 2.026, "bader_charge_e": 0.88}, "Nb": {"coordination": 4.0, "bond_A": 1.97, "bader_charge_e": 2.41}, "N": {"coordination": 3.6, "bond_A": 1.945, "bader_charge_e": -1.7}}}, "r²SCAN": {"a_A": 3.312, "c_A": 4.746}, "PBEsol": {"a_A": 3.317, "c_A": 4.717}, "LDA": {"a_A": 3.288, "c_A": 4.669}, "gap_eV": {"r²SCAN+rVV10": 1.77, "r²SCAN": 1.74, "PBEsol": 1.31, "LDA": 1.54, "HSE06": 2.59}, "last_filled_and_first_empty_levels'_shifts_from_the_wurtzite_phase_eV": {"HSE06": [0.46, 0.0]}}, "rock salt": {"search": "PET-MAD relaxed 51 starts, of which 51 kept this phase, and r²SCAN+rVV10 refined 2.", "r²SCAN+rVV10": {"a_A": 4.227, "volume_per_cation_site_A3": 18.88, "by_element": {"Ga": {"coordination": 5.9, "bond_A": 2.102, "bader_charge_e": 1.75}, "Nb": {"coordination": 5.5, "bond_A": 2.081, "bader_charge_e": 2.5}, "Li": {"coordination": 5.9, "bond_A": 2.214, "bader_charge_e": 0.89}, "N": {"coordination": 5.9, "bond_A": 2.106, "bader_charge_e": -1.75}}}, "r²SCAN": {"a_A": 4.236}, "PBEsol": {"a_A": 4.236}, "LDA": {"a_A": 4.198}, "gap_eV": {"r²SCAN+rVV10": 1.34, "r²SCAN": 1.33, "PBEsol": 0.76, "LDA": 0.79, "HSE06": 2.1}, "last_filled_and_first_empty_levels'_shifts_from_the_wurtzite_phase_eV": {"HSE06": [-0.07, -1.01]}}, "zinc blende": {"search": "PET-MAD relaxed 51 starts, of which 51 kept this phase, and r²SCAN+rVV10 refined 2.", "r²SCAN+rVV10": {"a_A": 4.507, "volume_per_cation_site_A3": 22.89, "by_element": {"Ga": {"coordination": 3.9, "bond_A": 1.944, "bader_charge_e": 1.65}, "Nb": {"coordination": 3.9, "bond_A": 1.945, "bader_charge_e": 2.36}, "Li": {"coordination": 3.7, "bond_A": 2.008, "bader_charge_e": 0.87}, "N": {"coordination": 3.9, "bond_A": 1.948, "bader_charge_e": -1.65}}}, "r²SCAN": {"a_A": 4.517}, "PBEsol": {"a_A": 4.515}, "LDA": {"a_A": 4.474}, "gap_eV": {"r²SCAN+rVV10": 0.9, "r²SCAN": 0.9, "PBEsol": 0.53, "LDA": 0.6, "HSE06": 1.72}, "last_filled_and_first_empty_levels'_shifts_from_the_wurtzite_phase_eV": {"HSE06": [1.05, -0.27]}}}, "r²SCAN+rVV10_structure_of_the_wurtzite_phase": {"cell_A": [[9.579, 0.0, 0.0], [0.0, 11.061, 0.0], [0.0, 0.0, 10.356]], "fractional_positions": {"Ga": "0.0009 0.0007 0.9996; 0.1679 0.2488 0.9983; 0.0009 0.1664 0.2502; 0.1645 0.4136 0.2459; 0.0043 0.9993 0.5006; 0.1690 0.2409 0.5019; 0.0000 0.1666 0.7498; 0.1645 0.4135 0.7516; 0.9997 0.4996 0.9989; 0.1658 0.7515 0.9987; 0.0056 0.6652 0.2531; 0.1673 0.9187 0.2543; 0.9944 0.5000 0.5048; 0.1622 0.7578 0.5030; 0.0001 0.6661 0.7499; 0.1695 0.9200 0.7492; 0.3328 0.0010 0.9976; 0.4996 0.2512 0.9962; 0.3330 0.1662 0.2527; 0.4978 0.4100 0.2459; 0.4983 0.2394 0.5058; 0.3373 0.1638 0.7474; 0.3360 0.4982 0.9984; 0.4986 0.7519 0.9928; 0.3278 0.6672 0.2471; 0.4979 0.9248 0.2550; 0.4982 0.7606 0.5043; 0.3325 0.6702 0.7507; 0.4970 0.9214 0.7479; 0.6665 0.0009 0.9992; 0.8329 0.2486 0.9987; 0.6666 0.1664 0.2504; 0.8381 0.4119 0.2515; 0.6648 0.9997 0.5015; 0.8334 0.2469 0.5020; 0.6631 0.1681 0.7487; 0.8303 0.4161 0.7500; 0.6638 0.4965 0.9899; 0.8354 0.7520 0.9938; 0.8350 0.9241 0.2534; 0.6714 0.4950 0.5087; 0.8379 0.7546 0.5034; 0.6674 0.6650 0.7489; 0.8339 0.9191 0.7497", "Li": "0.3328 0.0015 0.5007; 0.5042 0.4128 0.7517", "Nb": "0.3326 0.4990 0.4982; 0.6669 0.6673 0.2477", "N": "0.0003 0.0008 0.1877; 0.1656 0.2497 0.1869; 0.9995 0.1665 0.4382; 0.1623 0.4174 0.4381; 0.0001 0.0007 0.6892; 0.1666 0.2499 0.6892; 0.0000 0.1670 0.9385; 0.1668 0.4175 0.9394; 0.9995 0.5005 0.1888; 0.1659 0.7504 0.1878; 0.9988 0.6646 0.4403; 0.1601 0.9138 0.4361; 0.0001 0.4990 0.6911; 0.1652 0.7506 0.6902; 0.9999 0.6662 0.9393; 0.1651 0.9161 0.9402; 0.3325 0.9999 0.1869; 0.5011 0.2472 0.1873; 0.3331 0.1762 0.4340; 0.5047 0.4176 0.4374; 0.3322 0.9989 0.6961; 0.5001 0.2445 0.6873; 0.3330 0.1672 0.9393; 0.4988 0.4168 0.9477; 0.3323 0.5001 0.1931; 0.4979 0.7495 0.1879; 0.3334 0.6689 0.4384; 0.5082 0.9147 0.4357; 0.3227 0.5058 0.6793; 0.5007 0.7498 0.6900; 0.3324 0.6663 0.9390; 0.5010 0.9167 0.9398; 0.6675 0.9997 0.1877; 0.8336 0.2493 0.1880; 0.6684 0.1661 0.4375; 0.8339 0.4144 0.4382; 0.6682 0.9991 0.6896; 0.8337 0.2497 0.6894; 0.6671 0.1663 0.9384; 0.8339 0.4162 0.9399; 0.6685 0.4997 0.1910; 0.8357 0.7511 0.1892; 0.6675 0.6655 0.4352; 0.8340 0.9177 0.4396; 0.6738 0.5043 0.6887; 0.8343 0.7517 0.6899; 0.6674 0.6671 0.9419; 0.8338 0.9174 0.9393"}}, "run_times": ["one phase's search with PET-MAD, and its r²SCAN+rVV10 relaxations in our DFT code, 6 runs (96 atoms): 123 to 336 s each on 8 vCPUs (AMD EPYC 9755, Intel Xeon).", "one route's r²SCAN+rVV10 relaxations and elastic bands in our DFT code, with starts and steps from PET-MAD (96 atoms): 629 s on 8 vCPUs (AMD EPYC 9755).", "r²SCAN+rVV10 single points in our DFT code, with a search for lower electronic states and Bader charges (96 atoms): 1,011 s on 8 vCPUs (AMD EPYC 9755).", "the phases, bands and saddle relaxed again in r²SCAN, in our DFT code, with steps from PET-MAD (96 atoms): 584 s on 8 vCPUs (AMD EPYC 9755).", "r²SCAN single points in our DFT code, with a search for lower electronic states (96 atoms): 444 s on 8 vCPUs (AMD EPYC 9755).", "the phases, bands and saddle relaxed again in PBEsol, in our DFT code, with steps from PET-MAD (96 atoms): 391 s on 8 vCPUs (AMD EPYC 9755).", "PBEsol single points in our DFT code, with a search for lower electronic states (96 atoms): 231 s on 8 vCPUs (Intel Xeon 6975P-C).", "the phases, bands and saddle relaxed again in LDA, in our DFT code, with steps from PET-MAD (96 atoms): 389 s on 8 vCPUs (AMD EPYC 9755).", "LDA single points in our DFT code, with a search for lower electronic states (96 atoms): 193 s on 8 vCPUs (AMD EPYC 9755).", "HSE06 single points in our DFT code, with a search for lower electronic states (96 atoms): 77 s on one H100."]}